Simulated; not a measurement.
{"formula": "Mo2NiB2", "space_group": "P4/mbm", "property": "relaxed structure and formation energy", "method": {"name": "r²SCAN", "program": "dft", "known_error": "On alloys and other crystals with few anions or none in our tests, it missed measured formation enthalpies by 0.05 eV per atom and volumes by 1.5% on average. Its competing phases and elements may have used any of our builds. Put on one zero, their energies agreed within 0.13 meV per atom in nine of ten, but about one magnetic run in fifty ended in another state."}, "notes": ["A learned potential took the relaxation's first steps, and DFT finished it. No distortion of lower symmetry was looked for, except any that an order of spins or orbitals brings, so the crystal may be unstable against one.", "The hull is built from a list of measured and predicted phases of these elements, in the same method. Most of those were relaxed by a learned potential and then loosely by DFT, which in a few left the potential's cell as it was.", "In our tests the cohesive energies of 22 transition metals missed by 0.4 eV per atom on average, and a compound carries its elements' errors in proportion.", "The states at the Fermi level are averaged over about 0.1 eV.", "The formation energy is relative to bcc Mo, ferromagnetic fcc Ni and α-rhombohedral B."], "structure": {"cell": {"a": 5.673, "c": 3.192}, "sites": [["Mo", "4g", 0.1784, 0.6784, 0], ["Ni", "2b", 0, 0, 0.5], ["B", "4h", 0.3877, 0.8877, 0.5]], "relaxed_in": "r²SCAN", "before_relaxation": {"source": "a calculated one from the Alexandria database", "space_group": "P4/mbm", "cell": {"a": 5.713, "c": 3.21}, "sites": [["Mo", "4g", 0.1778, 0.6778, 0], ["Ni", "2b", 0, 0, 0.5], ["B", "4h", 0.3882, 0.8882, 0.5]]}}, "values": {"formation_energy_eV_per_atom": -0.439, "energy_above_hull_meV_per_atom": 65, "cohesive_energy_eV_per_atom": 6.1, "band_gap_eV": 0.0, "states_at_fermi_level_per_eV_per_atom": 0.39, "unenhanced_sommerfeld_coefficient_mJ_per_K2_per_mol_of_atoms": 0.92, "density_g_per_cm3": 8.8, "volume_Å3_per_atom": 10.28, "magnetic_order": "none", "dimensions_of_bonding": 3, "is_polar": false, "nearest_neighbours_Å": {"B–B": 1.8, "Ni–B": 2.29, "Mo–B": 2.32}, "neighbours": {"Mo": "6 B (2 at 2.32 and 4 at 2.33 Å), 4 Ni at 2.63 Å and 7 Mo (1 at 2.86, 4 at 2.95 and 2 at 3.19 Å)", "Ni": "4 B at 2.29 Å and 8 Mo at 2.63 Å", "B": "1 B at 1.80 Å, 2 Ni at 2.29 Å and 6 Mo (2 at 2.32 and 4 at 2.33 Å)"}, "shortest_distances_of_other_pairs_Å": {"Ni–Ni": 3.19}, "lowest_mixture_of_other_formulas": [{"formula": "Mo3NiB3", "space_group": "Cmcm", "share_of_atoms": 0.7, "formation_energy_eV_per_atom": -0.512, "structure_is_from": "the Materials Project"}, {"formula": "MoNiB", "space_group": "Pnma", "share_of_atoms": 0.3, "formation_energy_eV_per_atom": -0.404, "structure_is_by_analogy": true}], "energy_above_that_mixture_meV_per_atom": 41}, "measured": ["Measured on Mo2NiB2 (Immm): band gap 0 eV (metallic, no gap).", "Measured on Mo2NiB2 (Immm): density 8.4 g/cm³.", "Measured on Mo2NiB2 (Immm): density 8.836 g/cm³.", "Measured on NiB2Mo2 (Immm): volume 10.23 Å³/atom (diffraction)."], "notes_on_the_results": {"notes": ["The crystal lies 65 meV per atom above another structure of this formula, a measured one (COD 1510766) in space group Immm. That structure has a formation energy of −0.504 eV per atom and 10.2 Å³ per atom, and is listed with 5 atoms in its primitive cell. On its own mesh of k-points, that structure's gap is zero in r²SCAN.", "The relaxed crystal is itself among the listed phases, one built by analogy with a form of Mo₂FeB₂.", "No lower state came from starting with parallel or opposed spins."]}, "run_times": {"relaxation_and_ground_state": ["The learned potential PET-OMat, first guess at the structure, which DFT may not use (10 atoms): 8 s on 4 vCPUs (Intel Xeon).", "r²SCAN single point, 11 runs: from 6 s (10 atoms, 80 k-points, spin-polarised) to 39 s (20 atoms, 150 k-points, spin-polarised, light settings) on 4 vCPUs (Intel Xeon), summing to 2.6 min.", "r²SCAN single point, 2 runs (20 atoms, spin-polarised, light settings): 7 s (192 k-points) and 14 s (144 k-points) on 16 vCPUs.", "r²SCAN relaxation (10 atoms, 350 k-points, 6 steps): 22 s on 4 vCPUs (Intel Xeon).", "r²SCAN single point with band energies (10 atoms, 400 k-points, bands at 213 k-points): 4 s on 16 vCPUs (AMD EPYC).", "Together these used 19 vCPU-minutes."]}}